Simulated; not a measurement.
{"film": "amorphous In–Zn oxide (In:Zn = 1:5)", "defect": "one added H", "method": "Plane-wave PAW DFT in VASP 6.6.1, with the potentials In_d, Ga_d_GW, Zn, O and H, at 450 eV, in a periodic amorphous cell of about 72 metal atoms, made self-consistent at the one k-point (¼, ¼, ¼). Each run begins with a rough one in PBEsol, which in a charged cell gives a BRMIX warning, as it starts from neutral atoms. Every run is a single point at a structure that r²SCAN relaxed in our DFT code, in a cell that a learned potential had quenched. A defect's structure is a minimum from a search about one site. It needn't be the lowest there, nor its charge the stable one. The cell has one defect for about 100 O, and a uniform background cancels any charge. Its O are matched to the perfect film's by the least movement, which also names any vacant site, and a distance from the defect is from the nearest of that site and its H. r²SCAN and LAK are meta-GGAs, and HSE06 is a screened hybrid. A quadrupole coupling, as NMR sees it, is C_Q = eQV_zz/h, where V_zz is the largest principal value in size of the electric field gradient at the nucleus, with the atoms at rest and no spin. η is that tensor's asymmetry, from 0 to 1, and near 1 the sign of C_Q means little. Q is 2.85783 for ²H, −25.58 for ¹⁷O, 772 for ¹¹⁵In, 107 for ⁷¹Ga and 122 for ⁶⁷Zn, in mb (Pyykkö, Mol. Phys. 116, 1328, 2018), the last good to 8%. The cores are frozen, so their polarisation is left out. The atoms described are any H, any hydroxyl's O, the nearest metal to any H on metal and, where electrons are trapped, the nearby metal or pair of metals whose spheres gain most s electrons in r²SCAN. Beside an H, those must also match the metals that hold the electrons in our DFT code. If that leaves no O or no metal, the most changed one is added, which is that within 4 Å whose 1s level the defect moves most, up or down. In, Ga and Zn count as bonded to O within 2.65, 2.35 and 2.5 Å, and to H within 2.45, 2.2 and 2.25, and H to O within 1.3.", "film's_making": "The film is modelled by 6 cubic, periodic and stoichiometric cells of 150 atoms, with no surface and no hydrogen of their own. A learned potential cooled each from a melt, at 30 K/ps from 1,900 to 700 K, at no pressure. Most compositions were cooled more slowly, but those like this one then tend to crystallise. 2 more of this film's cells were dropped for beginning to crystallise. r²SCAN relaxed the cells to zero pressure, though a cube keeps a shear stress of about 1 GPa, and aged them: it put a vacancy (neutral, and +2) or a proton at each O, or a hydride beside each metal atom, relaxed, undid that and relaxed again, and kept any form that was over 0.04 eV lower with no O–O or metal–metal bond. A wider search can still find lower ones. A sputtered or ALD film isn't made so, and its structure may differ.", "known_errors": "Against PySCF's r²SCAN with all electrons in 11 small molecules, the gradients at In, Ga and Zn were on average 10 to 12% too small with the usual potentials, and 2 to 4% with semicore ones, which free the next s and p shells. With either they were about 4% too small at O, and 3% too large at H. In four cells of amorphous InGaZnO₄, semicore potentials raised In's by 10%, Ga's by 9% and Zn's by 4%. No value here is corrected for that. In five defects' cells with the usual potentials, a cutoff of 600 eV or four k-points moved an element's in r²SCAN by under 1% on average. No larger cell was tried, and no second code has repeated a film.", "lab_check": "Against seven measured couplings of Zn, Ga and O in crystalline oxides and hydroxides, r²SCAN's median miss was 20%, which misses our bar of 15%, LAK's 20% and HSE06's 18%. r²SCAN's were 20 to 26% too small at three Ga, 43% at the one Zn, and up to 17% too large at three O. With semicore potentials, which we tried afterwards, its median miss was 18%. We found none at In or H, or in a film.", "series": "Quadrupole couplings: added H atoms in amorphous In–Zn oxide (In:Zn = 1:5)", "cell": {"name": "cell 3, site 78", "atoms_with_no_defect": "In12 Zn60 O78", "side_Å": 12.24, "film's_density_g/cm³": 5.92}, "charge": "+1", "hydrogen_is": "a hydroxyl", "atoms_within_4_Å_of_the_defect_or_described_below,_by_their_numbers_in_this_cell,_xyz_in_Å": "H 150: 0.00 0.00 0.00; O 129: 0.61 0.76 0.00; O 138: -0.81 -2.10 0.31; Zn 70: -0.91 2.02 -0.84; Zn 62: 1.84 0.35 -1.54; O 104: -1.96 0.52 -1.47; Zn 54: 1.20 -2.27 0.11; Zn 56: -1.87 -0.92 1.59; In 3: 1.48 0.31 2.29; O 105: -0.48 -0.25 2.71; O 78: 1.73 -1.62 -1.72; Zn 12: -1.94 -2.04 -1.33; O 89: 2.16 -1.70 1.72; O 109: -3.15 0.47 1.20; Zn 34: -3.69 0.22 -0.66; Zn 46: -0.85 1.44 3.49; Zn 30: 3.23 2.10 0.38; O 135: -0.08 3.31 -2.06; O 92: -1.38 -1.84 -3.18; O 108: -2.25 3.24 -0.14; O 115: 3.69 0.93 -1.09; O 119: 1.96 1.35 -3.18; Zn 27: 0.61 -2.11 -3.32", "about_this_form": ["A wider search in r²SCAN has since found a lower form at this site and charge."], "nuclei": [{"nucleus": "²H of atom 150", "is": "a hydroxyl's H", "neighbours_(and_how_many_O_each_metal_has)": "nearest O at 0.976 and 2.27 Å; its O has Zn at 2.01 Å (4 O), Zn at 2.14 Å (4 O), In at 2.49 Å (6 O)", "C_Q_MHz": {"r²SCAN": 0.272, "LAK": 0.271, "HSE06": 0.274}, "η": {"r²SCAN": 0.02, "LAK": 0.02, "HSE06": 0.02}}, {"nucleus": "¹⁷O of atom 129", "is": "a hydroxyl's O", "neighbours_(and_how_many_O_each_metal_has)": "Zn at 2.01 Å (4 O), Zn at 2.14 Å (4 O), In at 2.49 Å (6 O); H at 0.976 Å", "from_the_defect_Å": 0.98, "in_the_perfect_film": "Zn at 1.95 Å (4 O), Zn at 2.03 Å (4 O), Zn at 2.16 Å (4 O), In at 2.25 Å (6 O)", "moved_from_there_Å": 0.4, "in_the_perfect_film_in_r²SCAN": {"C_Q_MHz": 3.76, "η": 0.34}, "C_Q_MHz": {"r²SCAN": -5.47, "LAK": -5.8, "HSE06": -5.52}, "η": {"r²SCAN": 0.02, "LAK": 0.03, "HSE06": 0.02}}, {"nucleus": "¹¹⁵In of atom 3", "is": "the most changed metal within 4 Å", "neighbours": "O at 2.02, 2.08, 2.20, 2.24, 2.26 and 2.49 Å; nearest metal Zn at 2.85 Å", "from_the_defect_Å": 2.74, "in_the_perfect_film": "O at 2.06, 2.09, 2.20, 2.25, 2.30 and 2.31 Å; nearest metal Zn at 2.85 Å", "moved_from_there_Å": 0.11, "in_the_perfect_film_in_r²SCAN": {"C_Q_MHz": -257, "η": 0.4}, "C_Q_MHz": {"r²SCAN": -339, "LAK": -339, "HSE06": -359}, "η": {"r²SCAN": 0.79, "LAK": 0.79, "HSE06": 0.78}}], "other_atoms_within_4_Å": {"columns": "the atom (and its neighbours), its distance from the defect in Å, C_Q in MHz in the perfect film in r²SCAN, the same here in r²SCAN, LAK and HSE06, and η here in r²SCAN", "rows": ["O 138 (Zn4) 2.27 2.40 2.25 2.20 2.30 0.78", "Zn 70 (4 O) 2.37 20.3 24.2 24.7 24.6 0.53", "Zn 62 (4 O) 2.42 23.3 -14.2 -14.4 -14.8 0.41", "O 104 (Zn3, was Zn4) 2.51 3.43 3.30 3.19 3.39 0.18", "Zn 54 (4 O) 2.57 10.6 -9.5 -9.6 -9.8 0.64", "Zn 56 (4 O) 2.62 20.1 16.8 17.1 17.3 0.55", "O 105 (InZn2) 2.76 2.55 3.00 2.81 3.14 0.75", "O 78 (InZn3) 2.93 1.33 1.14 1.09 1.20 0.66", "Zn 12 (4 O, was 5 O) 3.11 -21.4 -19.5 -19.9 -20.1 0.69", "O 89 (In3Zn) 3.24 1.79 1.52 1.54 1.51 0.67", "O 109 (Zn4) 3.41 -1.64 -1.61 1.56 -1.63 0.95", "Zn 34 (4 O) 3.75 10.5 10.1 10.1 10.4 0.73", "Zn 46 (4 O) 3.87 -22.7 -22.8 23.2 -24.0 1.00", "Zn 30 (4 O) 3.87 25.8 27.2 27.6 27.7 0.42", "O 135 (Zn4) 3.90 1.16 -1.08 -1.09 -1.08 0.69", "O 92 (Zn4) 3.93 2.87 2.80 2.67 2.86 0.49", "O 108 (Zn4) 3.95 -3.12 -2.89 -2.87 -2.96 0.29", "O 115 (InZn3) 3.96 -2.32 -2.15 -2.00 -2.36 0.97", "O 119 (Zn4) 3.97 1.47 1.52 1.44 1.58 0.33", "Zn 27 (4 O) 3.98 14.7 13.3 13.6 13.5 0.51"]}, "run_times": ["r²SCAN ground state, with core levels and field gradients, in VASP, 2 runs (150 to 151 atoms): 383 to 733 s each on 16 vCPUs (AMD EPYC).", "LAK ground state, with core levels and field gradients, in VASP (151 atoms): 457 s on 16 vCPUs (Intel Xeon).", "HSE06 ground state, with core levels and field gradients, in VASP (151 atoms): 2,054 s on 16 vCPUs (AMD EPYC)."]}